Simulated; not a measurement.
{"formula": "Rb(HF)(H2PO4)", "space_group": "Pna2_1", "property": "lattice thermal conductivity", "of": {"temperature_K": 600}, "method": {"name": "the phonons' Boltzmann equation with three-phonon, four-phonon and isotope scattering, and wave-like tunnelling between branches, on forces from r²SCAN", "program": "The DFT code, phono3py 4.13 and FourPhonon 1.3, with our own scripts for the force constants", "known_error": "In our tests near 300 K, some in PBEsol, crystals that were too anharmonic for this method or had imaginary modes came out at 0.3 to 4 times the measured value."}, "notes": ["Wavevectors q are in the reciprocal axes of the conventional cell.", "The remaining notes are on the crystal's structure and ground state.", "The gap in r²SCAN is typically 20 to 30% too narrow, by our tests."], "caution": "Some of these results are doubtful; see the notes after them.", "values": {"conductivity_W_per_m_K": null}, "structure": {"cell": {"a": 9.032, "b": 4.628, "c": 11.954}, "sites": [["Rb", "4a", 0.1544, 0.1307, 0], ["H", "4a", 0.1025, 0.8644, 0.2923], ["H", "4a", 0.1027, 0.2493, 0.595], ["H", "4a", 0.214, 0.6801, 0.7909], ["P", "4a", 0.0222, 0.4221, 0.2552], ["O", "4a", 0.0249, 0.4695, 0.6421], ["O", "4a", 0.0988, 0.6645, 0.3273], ["O", "4a", 0.1135, 0.673, 0.8292], ["O", "4a", 0.1287, 0.1684, 0.2474], ["F", "4a", 0.1579, 0.0996, 0.5492]], "relaxed_in": "r²SCAN", "starting_structure": "a measured one from the Crystallography Open Database"}, "ground_state": {"method": "r²SCAN", "program": "dft", "energy_above_hull_meV_per_atom": 0, "magnetic_order": "none"}, "notes_on_the_results": {"notes": ["The conductivity isn't settled, since at 600 K the calculated widths of its phonons are on average 72.0% of their frequencies, counting none as over 100%, and we trust this perturbation theory only up to 8%. Without four-phonon scattering, whose calculated rates are unsure once they are so high, the mean width would be 28.4%. The fitted force constants give no imaginary phonon.", "The solution itself came to 2.37 W/(m K), as a mean over directions. That and the figures below may be far off, and count as no values. In our tests, crystals that were too anharmonic mostly came out at 0.4 to 0.9 times their measured conductivities, but CuI at 4 times. The force constants were fitted to the forces in 70 randomly displaced supercells, with Born charges found by perturbation theory with r²SCAN.", "By direction, the solution came to 2.54 W/(m K) along a, 2.64 along b and 1.93 along c.", "The heat capacity is 2.49 MJ/(m³ K). In displacements as large as classical thermal motion's, the cubic forces are 24% of the harmonic ones. The strongest bonds set that figure, which says little of a loosely held atom. Over all the modes, most of which carry little heat, the phonons' widths are on average 72.0% of their frequencies, and would be 28.4% without four-phonon scattering. Four-phonon collisions make 68% of the scattering of those that carry the heat.", "Half of the heat is carried by phonons below 239 cm⁻¹, and nine tenths below 903, in a spectrum that reaches 2919 and whose widest gap runs from 1299 to 2316. Half is carried by free paths of over 0.08 nm, in modes that hold 6.0% of the heat capacity. Half is carried by phonons that are faster than 1.4 km/s, and half by those that live longer than 0.05 ps. These medians follow whichever modes still carry the heat, so more scattering can raise them.", "By frequency, 65% of the heat is carried below 400 cm⁻¹, and from there, in steps of 200 cm⁻¹, the shares are 25, 0, 3 and 4%, with 3% above 1200. By branch, counted from the lowest at each wavevector, the first 6 carry 1, 1, 1, 0, 1 and 1%, and the other 114 together 95%.", "These are the 8 modes with the largest shares of the heat on this mesh of 105 wavevectors, each with its number of equivalent wavevectors, its frequency, speed and lifetime, and their joint share: branch 42 at q = (1/5, 2/7, 1/3), ×8, 206 cm⁻¹, 3.6 km/s, 0.05 ps, 1.8%; branch 60 at q = (1/5, 0, 1/3), ×4, 505 cm⁻¹, 2.5 km/s, 0.18 ps, 1.6%; branch 44 at q = (2/5, 0, 1/3), ×4, 221 cm⁻¹, 3.5 km/s, 0.07 ps, 1.4%; branch 44 at q = (1/5, 3/7, 1/3), ×8, 244 cm⁻¹, 2.4 km/s, 0.08 ps, 1.4%; branch 44 at q = (2/5, 1/7, 1/3), ×8, 215 cm⁻¹, 3.4 km/s, 0.04 ps, 1.3%; branch 43 at q = (2/5, 1/7, 1/3), ×8, 214 cm⁻¹, 3.4 km/s, 0.04 ps, 1.3%; branch 43 at q = (1/5, 1/7, 1/3), ×8, 238 cm⁻¹, 2.9 km/s, 0.05 ps, 1.2%; branch 43 at q = (2/5, 1/7, 0), ×4, 214 cm⁻¹, 3.4 km/s, 0.07 ps, 1.2%. The modes nearest Γ also stand for the longer waves that the mesh misses, so their shares, and those of the lowest frequencies, depend on the mesh. The four-phonon rates are sampled at random, so the lifetime and share of a mode that is scattered mostly that way can be far off.", "It would be 4% higher without four-phonon scattering, the same with one isotope of each element, and the same by relaxation times. Tunnelling between modes gives 99% of it, or 2.3 W/(m K), which is left out of the shares of the heat above. In grains of 100 nm, whose walls scatter every phonon, it is 2.37 W/(m K), or 100% as much. That includes 2.3 W/(m K) of tunnelling, which was calculated again with the walls' scattering added to the modes' widths. Of the heat in those grains, tunnelling aside, half is carried below 239 cm⁻¹ and nine tenths below 903, and the lowest three branches carry 3%. With tunnelling, the conductivity within such a grain is 2.54 W/(m K) along a, 2.64 along b and 1.93 along c. Tunnelling isn't calculated again for the mean values without four-phonon scattering and with one isotope of each element, but is held at 2.3 W/(m K).", "By the fitted force constants, the lowest optical mode at Γ is 32 cm⁻¹, with 68% of its kinetic energy on Rb, 15% on O and 13% on F; and the lowest mode of the waves that double the cell, at q = (0, 0, 1/2), is 20 cm⁻¹, with 51% of its kinetic energy on Rb, 27% on O and 12% on F. Under 40 cm⁻¹ the fit can be off by tens of cm⁻¹, and can hide a weak instability. A mode can be low because its atoms are heavy, so these shares needn't show which atom is held most loosely.", "At 600 K its phonons are strongly damped. Heat then also shifts their frequencies, which is left out, and can change the value by a third or more. The widths and the four-phonon share may be too high, and the conductivity too low, since the crystal has stiff bonds, with phonons up to 2919 cm⁻¹, and where such bonds swing, as in a molecular ion, this method can overstate four-phonon scattering. Hydrogen's zero-point motion is large, and its effect on the force constants is left out. In our test, r²SCAN gave LiH 1.5 times its measured conductivity, and NaH 3 times a pressed pellet's.", "In its harmonic spectrum, by frozen waves, a mode at Γ or on the zone's boundary is too soft, beside the calculation's noise, to be sure of its frequency or that it's real."]}, "run_times": {"this_property": ["Drawing of randomly displaced supercells: 6 s on 4 vCPUs (AMD EPYC).", "r²SCAN single point, 74 runs: from 6 s (120 atoms, 2 k-points) to 27 s (200 atoms, 4 k-points) on 16 vCPUs (AMD EPYC), summing to 17 min.", "r²SCAN DFPT permittivity and Born charges with their ground state (40 atoms, 24 k-points, further k-points of its own for the field's response): 31 s on 16 vCPUs (AMD EPYC).", "phono3py and FourPhonon, phonon Boltzmann transport with three-phonon scattering and randomly sampled four-phonon processes, after a fit of force constants to given forces (40 atoms, 105 three-phonon q-points): 17 min on 16 vCPUs (AMD EPYC).", "Together these used 9.2 vCPU-hours."]}}